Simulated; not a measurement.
{"formula": "MoRh3Pt12", "space_group": "P4/mmm", "property": "magnetic ground state among collinear orders", "method": {"name": "r²SCAN", "program": "dft", "known_error": "On metals with no moment on V to Ni or in an f shell in our tests, it told rightly whether a magnet has a net moment or is an antiferromagnet in 4 of 7, gave moments to 7 of 18 that have no magnetic order, and made weak magnets' moments several times too large. Its competing phases and elements may have used any of our builds. Put on one zero, their energies agreed within 0.13 meV per atom in nine of ten, but about one magnetic run in fifty ended in another state."}, "notes": ["The moments are spins alone, and a site's is that within a sphere whose radius is about 0.4 of its atom's shortest bond.", "A label such as Rh1 counts that element's sites, in the structure's order.", "The values with spin–orbit coupling rest on a further run, with no atom moved and the spins started along c. All the others leave it out.", "The magnetic orders were compared without spin–orbit coupling, which is strong on Rh, and can change which is lowest."], "caution": "Some of these results are doubtful; see the notes after them.", "structure": {"cell": {"a": 3.918, "c": 15.645}, "sites": [["Mo", "1a", 0, 0, 0], ["Rh", "1b", 0, 0, 0.5], ["Rh", "2g", 0, 0, 0.2534], ["Pt", "1c", 0.5, 0.5, 0], ["Pt", "1d", 0.5, 0.5, 0.5], ["Pt", "2h", 0.5, 0.5, 0.2496], ["Pt", "4i", 0, 0.5, 0.1229], ["Pt", "4i", 0, 0.5, 0.3757]], "relaxed_in": "r²SCAN", "starting_structure": "a calculated one from the Alexandria database"}, "values": {"magnetic_order": "ferrimagnetic", "kind_of_order_is_decided_in_this_method": false, "net_moment_μB_per_formula_unit": 3.06, "magnetisation_T": 0.15, "site_moments_μB": {"Mo": -0.56, "Rh1": 0.54, "Rh2": 0.5, "Pt1": 0.06, "Pt2": 0.38, "Pt3": 0.16, "Pt4": 0.07, "Pt5": 0.3}, "spin_polarisation_at_fermi_level_percent": -11, "with_spin_orbit": {"sizes_of_spin_moments_μB": {"Mo": 0.33, "Rh": 0.06, "Pt": 0.02}, "net_spin_moment_μB_per_formula_unit": 0.02}, "without_it_on_the_same_k_points": {"sizes_of_spin_moments_μB": {"Mo": 0.45, "Rh": 0.41, "Pt": {"from": 0.07, "to": 0.32}}, "net_spin_moment_μB_per_formula_unit": 2.59}, "list_of_orders": [{"order": "the ground state's order (spins opposed in none of the Mo–Mo pairs at 3.91 Å and all of the Mo–Rh2 pairs at 3.97 Å)", "energy_meV_per_magnetic_atom": 0}, {"order": "spins opposed in all of the Mo–Mo pairs at 3.91 Å (0.3 μB on Mo, 0.1 μB on Rh and no moment on Pt)", "energy_meV_per_magnetic_atom": 1.0}, {"order": "parallel spins (0.3 μB on Mo, 0.4 μB on Rh and 0.2 μB on Pt)", "energy_meV_per_magnetic_atom": 1.1}]}, "ground_state": {"method": "r²SCAN", "program": "dft", "energy_above_hull_meV_per_atom": 56}, "notes_on_the_results": {"notes": ["By their coarse meshes of k-points, the list's energies can be several meV off.", "The polarisation is averaged over about 0.1 eV, and is negative since it favours the minority spin.", "The magnetic order is undecided, since the lowest states are too close to rank with confidence. One of them has a net moment of 0.9 μB per formula unit, and the values are for another. Spins are parallel out to 3.92 Å, and opposed in all of the Mo–Rh2 pairs at 3.97 Å and in none of the Pt2–Rh2 pairs at 4.75 Å. That leaves out the Pt atoms with smaller moments. DFT often gives a metal weak moments that the real one lacks, so this one's may not be real.", "This is the lowest state found from 80 collinear starts. The list's distances and energies, per magnetic atom, are from rougher runs with fewer k-points, on the structure relaxed from parallel spins. Some spins of a parallel start turned over by themselves, so there is no relaxed parallel state to compare with. The list leaves out further states, from +1.8 up. The atoms that count as magnetic here are all of the Mo, all of the Rh and 5/12 of the Pt.", "Its states at the Fermi level have no value with spin–orbit coupling, since the ground state and the further runs with it and without it don't all have the same net moment, which may or may not be the coupling's doing."]}}